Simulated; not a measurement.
{"formula": "Ba2PtZn3Sn4", "space_group": "P-4m2", "property": "plasma frequency and Fermi velocity", "method": {"name": "r²SCAN", "program": "The DFT code and BoltzTraP2 26.3.1", "known_error": "In our tests on 28 metals, its plasma frequencies missed the measured ones by 13% in the median and were mostly too high, most of all in the magnets Fe and FeSn, at 1.7 and 2.6 times the measured."}, "notes": ["BoltzTraP2 interpolated the bands from 1350 irreducible k-points. The sums over the Fermi surface are at 300 K, without spin–orbit coupling. The plasma frequency is Drude's, unscreened. All electrons are taken to have one mean free path λ, which isn't calculated. Correlations that make electrons heavier are left out."], "structure": {"cell": {"a": 4.772, "c": 11.108}, "sites": [["Ba", "2g", 0, 0.5, 0.2408], ["Pt", "1a", 0, 0, 0], ["Zn", "1b", 0.5, 0.5, 0], ["Zn", "2g", 0, 0.5, 0.6355], ["Sn", "1c", 0.5, 0.5, 0.5], ["Sn", "1d", 0, 0, 0.5], ["Sn", "2g", 0, 0.5, 0.8811]], "relaxed_in": "r²SCAN", "starting_structure": "a calculated one from the Alexandria database"}, "values": {"plasma_frequency_eV": 4.5, "rms_fermi_velocity_1e5_m_per_s": 7.36, "resistivity_times_mean_free_path_1e-16_ohm_m2": 19.3, "lowest_plasma_frequency_eV": 2.7, "highest_plasma_frequency_eV": 5.17, "resistivity_times_mean_free_path_along_best_axis_1e-16_ohm_m2": 14.8, "resistivity_times_mean_free_path_along_worst_axis_1e-16_ohm_m2": 50.2}, "ground_state": {"method": "r²SCAN", "program": "dft", "energy_above_hull_meV_per_atom": 65, "magnetic_order": "none"}, "notes_on_the_results": {"notes": ["The plasma frequency is 5.17 eV in the ab plane and 2.70 along c, with a root mean square of 4.50. On their own k-mesh, these sums have 0.36 states per eV and atom at the Fermi level.", "The resistivity times λ is 14.8 × 10⁻¹⁶ Ω m² in the ab plane and 50.2 along c, with a harmonic mean of 19.3."]}, "run_times": {"this_property": ["r²SCAN single point with band energies (10 atoms, 192 k-points, bands at 40 k-points): 29 s on 4 vCPUs (AMD EPYC).", "r²SCAN single point with band energies, 8 runs (10 atoms, 192 k-points): from 14 s (bands at 92 k-points) to 58 s (bands at 1,350 k-points) on 16 vCPUs, summing to 4.5 min.", "BoltzTraP2, band interpolation and Boltzmann transport, 5 runs (10 atoms): from 4 s (5 bands, 40 irreducible k-points) to 20 s (6 bands, 1,350 irreducible k-points) on 4 vCPUs (AMD EPYC), summing to 46 s.", "Together these used 76 vCPU-minutes."]}}